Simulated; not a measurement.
{"formula": "Ag3NiF6", "space_group": "P2_1/c", "property": "electronic permittivity and Born charges", "method": {"name": "HSE06 perturbation theory, with the ions held, on the structure from r²SCAN+U (U = 2.4 eV on Ni), in its magnetic order", "program": "dft", "known_error": "In our tests of HSE06 on 15 magnetic insulators, beside four in which it gave no value or didn't finish, the electronic permittivity was typically 6% from the measured one, and no crystal's mean error was much over 10%, except in two compounds of Eu, whose values were 20 and 51% too high, but no tested crystal had a moment on a 4d or 5d metal."}, "notes": ["The indices and the reflectance, at normal incidence, hold well below the gap and above the vibrations, and the polarisability is by Clausius and Mossotti's relation. A single permittivity is a mean over directions, and the single index and the reflectance follow from the mean electronic permittivity. The principal indices are listed lowest first, and the birefringence is their spread.", "Tensors have x along a and y in the plane of a and b, and a Born tensor is that of the atom at its site's listed position, with a row for each direction of the field. An element's sites are numbered in the structure's order.", "The structure's stability wasn't tested in HSE06.", "The remaining notes are on the crystal's structure and ground state.", "r²SCAN+U can choose the wrong magnetic order, or give one to a crystal that really has none."], "caution": "Some of these results are doubtful; see the notes after them.", "structure": {"cell": {"a": 5.459, "b": 5.648, "c": 10.023, "beta": 120.05}, "sites": [["Ag", "2a", 0, 0, 0], ["Ag", "4e", 0.2683, 0.0537, 0.7561], ["Ni", "2d", 0.5, 0, 0.5], ["F", "4e", 0.1876, 0.0335, 0.287], ["F", "4e", 0.2623, 0.6966, 0.0581], ["F", "4e", 0.3697, 0.2089, 0.0604]], "relaxed_in": "r²SCAN+U (U = 2.4 eV on Ni)", "starting_structure": "a calculated one from the Alexandria database"}, "values": {"electronic_permittivity": 3.46, "refractive_index": 1.86, "principal_refractive_indices": [1.674, 1.945, 1.951], "birefringence": 0.278, "reflectance_below_the_gap": 0.091, "electronic_polarisability_Å3_per_formula_unit": 14.4, "electronic_permittivity_tensor": [[3.73, 0, 0.27], [0, 3.78, 0], [0.27, 0, 2.88]], "born_charges_e": [{"site": "Ag1", "mean": 2.38, "tensor": [[2.63, -0.19, 0.5], [0.03, 2.63, 0.1], [0.43, -0.01, 1.88]]}, {"site": "Ag2", "mean": 1.37, "tensor": [[1.41, -0.08, 0.12], [-0.02, 1.42, 0.06], [0.06, 0.06, 1.29]]}, {"site": "Ni", "mean": 2.31, "tensor": [[2.31, -0.15, -0.04], [0.05, 2.39, -0.22], [0.09, -0.09, 2.23]]}, {"site": "F1", "mean": -1.26, "tensor": [[-1.21, -0.07, -0.18], [-0.15, -1.11, 0.06], [-0.18, 0.06, -1.46]]}, {"site": "F2", "mean": -1.23, "tensor": [[-1.26, 0.53, -0.09], [0.54, -1.51, 0.16], [-0.09, 0.17, -0.9]]}, {"site": "F3", "mean": -1.23, "tensor": [[-1.41, -0.41, -0.08], [-0.46, -1.3, -0.11], [-0.06, -0.01, -0.98]]}]}, "ground_state": {"method": "r²SCAN+U", "program": "dft", "energy_above_hull_meV_per_atom": 12, "magnetic_order": "ferrimagnetic"}, "notes_on_the_results": {"notes": ["Where the gap without exact exchange is narrow or closed, as it is here, HSE06's electronic permittivity can be far off.", "The remaining notes are on the crystal's structure and ground state.", "The crystal has moments on Ag, which has no U, and in our tests on such compounds so narrow a gap in r²SCAN+U was typically a seventh of HSE06's."]}, "run_times": {"this_property": ["HSE06 single point (20 atoms, 36 k-points, spin-polarised): 5.4 min on 16 vCPUs (Intel Xeon).", "HSE06 DFPT permittivity and Born charges with their ground state (20 atoms, 36 k-points, further k-points of its own for the field's response, spin-polarised): 20 min on 32 vCPUs (Intel Xeon).", "Together these used 12 vCPU-hours."]}}